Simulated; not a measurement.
{"formula": "CuI", "space_group": "F-43m", "property": "the electronic permittivity and Born charges in a chosen functional, on the same structure", "method": {"name": "the electrons' response, starting from the crystal as relaxed in r²SCAN+rVV10", "program": "our DFT code", "settings": {"functional": "hse06"}, "run_in": "HSE06", "as_run": ["Our DFT code calculated the response to a field by perturbation theory in HSE06, on the structure from r²SCAN+rVV10."], "by_quantity": ["birefringence: HSE06, on the structure from r²SCAN+rVV10, of the electrons alone, at long wavelengths; in size", "electronic permittivity: HSE06, on the structure from r²SCAN+rVV10", "refractive index: HSE06, on the structure from r²SCAN+rVV10, of the electrons alone, at long wavelengths"], "in_general": "Perturbation theory in the chosen functional, with no U, gives the electrons' response to a uniform field, with local fields and exchange and correlation. The structure and magnetic order stay the ground state's, so a difference between functionals is the electrons' alone. Against about 20 crystals' measurements, the mean permittivity in PBEsol was typically 10% high, in r²SCAN 4% high and in HSE06 2% off, more at narrow gaps. Our DFT code, or in a repeat VASP, gives the permittivity and the Born charges, and our own scripts impose the crystal's symmetry and the charges' sum rule, and take square roots for the indices."}, "notes": ["Our DFT code calculated the response to a field by perturbation theory in HSE06, on the structure from r²SCAN+rVV10."], "values": {"electronic_permittivity_in_HSE06": 5.11, "refractive_index_in_HSE06": 2.261, "birefringence_in_HSE06": 0}, "structure": {"cell": {"a": 5.981}, "sites": [["Cu", "4a", 0, 0, 0], ["I", "4c", 0.25, 0.25, 0.25]], "relaxed_in": "r²SCAN+rVV10", "starting_structure": "a measured one from the Crystallography Open Database"}, "notes_on_the_results": {"notes": ["Electronic permittivity ε∞, with the ions held: 5.11. Well below the gap and above the vibrations, the mean gives a refractive index of 2.261.", "Born charges in e, as means over directions: Cu +1.02, I −1.02."]}, "run_times": {"this_calculation": ["Our DFT code, HSE06 single point (2 atoms, 5×5×5 k-mesh): 10 s on 16 vCPUs (Intel Xeon).", "Our DFT code, HSE06 DFPT permittivity and Born charges with their ground state (2 atoms, 5×5×5 k-mesh, 6×6×6 k-mesh for the field's response in a reduced basis, 3×3×3 k-mesh for the exact exchange in that response): 40 s on 16 vCPUs (Intel Xeon).", "Together these used 13 vCPU-minutes."]}}